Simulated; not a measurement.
{"formula": "Ti2AlN", "space_group": "R-3m", "property": "optical response and colour of a metal", "method": {"name": "r²SCAN", "program": "dft", "known_error": "In our tests on 21 metals, its reflectance near 633 nm missed the measured one by 4 percentage points in the median, but by 19 to 28 in copper, TiN and AuAl₂, and in an earlier test by 38 in VN."}, "notes": ["The spectrum is that of independent particles, without local fields or spin–orbit coupling. The free electrons' damping isn't calculated, but taken as 0.1 eV. The transitions between bands are smeared by 0.1 eV, and their lifetimes, which would smooth peaks and dips, are left out.", "A reflectance is a flat surface's at normal incidence, and the colour is that of its mirror reflection in daylight. They and ε are means over polarisations. The film is free-standing and has that mean ε, and the sunlight is AM1.5G. The sphere is far smaller than the wavelength, and a value for a range is a mean over photon energy. The dip is the lowest clear local minimum from 390 to 750 nm, and its place is only rough.", "The lowest plasmon is taken as the first energy at which ε₁ rises through zero with an ε₂ under 2, or under 5 if that zero is sharp. The strongest peak of energy loss can lie far higher. Over 8 eV ε₁ often grazes zero, so the plasmon can be many eV wide, and another zero could have counted. Its energy hasn't been tested against measurement."], "caution": "The crystal's structure or ground state is in some doubt; see the notes after the results.", "values": {"unscreened_plasma_energy_of_free_electrons_eV": 3.73, "polarisation_of_plasmon_and_onset": "none, as they are those of the mean ε", "lowest_plasmon_eV": 16.18, "interband_onset_eV": null, "reflectance_percent": {"450 nm": 54, "550 nm": 52, "633 nm": 48, "650 nm": 49}, "permittivity_at_633_nm": {"ε1": 4.9, "ε2": 19}, "dip_in_reflectance": {"wavelength_nm": 630, "reflectance_percent": 48}, "interband_ε2": {"0.5 eV": 38, "0.75 eV": 36, "1 eV": 30, "1.25 eV": 27, "1.5 eV": 23, "2 eV": 19, "3 eV": 15, "5 eV": 11}, "colour_CIELAB": {"L*": 77, "a*": -1, "b*": -2, "C*": 2}, "sunlight_absorbed_by_an_opaque_piece_percent": 45, "daylight_through_a_10_nm_film_percent": 22, "width_of_hyperbolic_range_eV": 0.0, "absorption_of_a_small_sphere_in_water_um2_per_um3": {"400 to 700 nm": 13, "700 to 1350 nm": 5.5}, "mean_interband_ε2_from_800_to_2500_nm": 30}, "structure": {"cell": {"a": 2.973, "c": 20.651}, "sites": [["Ti", "6c", 0, 0, 0.2231], ["Al", "3a", 0, 0, 0], ["N", "3b", 0, 0, 0.5]], "relaxed_in": "r²SCAN", "starting_structure": "a calculated one from the Alexandria database"}, "ground_state": {"method": "r²SCAN", "program": "dft", "energy_above_hull_meV_per_atom": 68, "magnetic_order": "none"}, "notes_on_the_results": {"notes": ["The free electrons' plasma energy is 3.73 eV (3.7 across c and 3.8 along c). The mean ε₁ first rises through zero at 0.74 eV, but with an ε₂ of 39 that is too damped to count as a plasmon. The lowest zero that is sharp, or has little loss, is the plasmon at 16.18 eV.", "Up to 8 eV, the mean ε₂ of the transitions between bands has local peaks of 12 at 4.8 eV and 11 at 6.1 eV. It is already over 1 at 0.3 eV, the lowest energy that is looked at, so no onset is given. A clear window, in which it stays under 1 just above the plasmon, is looked for only where the plasmon lies under 5 eV.", "At 633 nm, by axis, ε is 3.6 + 22i across c and 7.4 + 12i along c. Depending on the polarisation, it reflects 52% across c and 40% along c, a contrast of 12 points.", "Between 0.5 and 5 eV, a small sphere of it in water absorbs with its most prominent peak at 4.34 eV, where its cross-section for each volume is 45 μm² per μm³ and ε is −0.99 + 8.7i for the polarisation that absorbs most. The sphere's plasmon needs ε₁ near −3.5 and a small ε₂.", "From 2.36 eV to 2.91 eV, ε₁ is negative for one polarisation and positive for another, and that is the widest of several such stretches. But to count as hyperbolic it has to be larger in size than ε₂ in both, and no such range is 0.05 eV wide. Within that stretch it comes nearest at 2.75 eV, where ε is −2.6 + 19i across c and 2.9 + 19i along c.", "The remaining notes are on the crystal's structure and ground state.", "The crystal lies 68 meV per atom above another structure of this formula, one from the Materials Project in space group P6_3/mmc."]}, "run_times": {"this_property": ["r²SCAN single point with independent-particle optics (4 atoms, 1,350 k-points, 28 empty bands): 11 min on 4 vCPUs (AMD EPYC)."]}}